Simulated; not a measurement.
{"formula": "Sr3NiC4", "space_group": "C2/m", "property": "optical response and colour of a metal", "method": {"name": "r²SCAN", "program": "dft", "known_error": "In our tests on 21 metals, its reflectance near 633 nm missed the measured one by 4 percentage points in the median, but by 19 to 28 in copper, TiN and AuAl₂, and in an earlier test by 38 in VN."}, "notes": ["The spectrum is that of independent particles, without local fields or spin–orbit coupling. The free electrons' damping isn't calculated, but taken as 0.1 eV. The transitions between bands are smeared by 0.1 eV, and their lifetimes, which would smooth peaks and dips, are left out.", "A reflectance is a flat surface's at normal incidence, and the colour is that of its mirror reflection in daylight. They and ε are means over polarisations. The film is free-standing and has that mean ε, and the sunlight is AM1.5G. The sphere is far smaller than the wavelength, and a value for a range is a mean over photon energy. The dip is the lowest clear local minimum from 390 to 750 nm, and its place is only rough.", "The lowest plasmon is taken as the first energy at which ε₁ rises through zero with an ε₂ under 2, or under 5 if that zero is sharp. The strongest peak of energy loss can lie far higher. Over 8 eV ε₁ often grazes zero, so the plasmon can be many eV wide, and another zero could have counted. Its energy hasn't been tested against measurement."], "structure": {"cell": {"a": 16.243, "b": 3.852, "c": 4.704, "beta": 100.73}, "sites": [["Sr", "2a", 0, 0, 0], ["Sr", "4i", 0.1727, 0, 0.7099], ["Ni", "2d", 0, 0.5, 0.5], ["C", "4i", 0.3438, 0, 0.789], ["C", "4i", 0.4082, 0, 0.6598]], "relaxed_in": "r²SCAN", "starting_structure": "a calculated one from the Alexandria database"}, "values": {"unscreened_plasma_energy_of_free_electrons_eV": 2.6, "least_unscreened_plasma_energy_over_polarisations_eV": 1.87, "polarisation_of_plasmon_and_onset": "in the direction in which the crystal conducts best", "lowest_plasmon_eV": 11.42, "interband_onset_eV": null, "reflectance_percent": {"450 nm": 29, "550 nm": 24, "633 nm": 31, "650 nm": 32}, "permittivity_at_633_nm": {"ε1": 0.73, "ε2": 6.7}, "dip_in_reflectance": {"wavelength_nm": 550, "reflectance_percent": 24}, "interband_ε2": {"0.5 eV": 15, "0.75 eV": 13, "1 eV": 7.4, "1.25 eV": 8.6, "1.5 eV": 8.5, "2 eV": 6.0, "3 eV": 4.5, "5 eV": 3.4}, "colour_CIELAB": {"L*": 58, "a*": 5, "b*": -5, "C*": 7}, "sunlight_absorbed_by_an_opaque_piece_percent": 65, "daylight_through_a_10_nm_film_percent": 54, "width_of_hyperbolic_range_eV": 0.0, "absorption_of_a_small_sphere_in_water_um2_per_um3": {"400 to 700 nm": 19, "700 to 1350 nm": 13}, "mean_interband_ε2_from_800_to_2500_nm": 10}, "ground_state": {"method": "r²SCAN", "program": "dft", "energy_above_hull_meV_per_atom": 25, "magnetic_order": "none"}, "notes_on_the_results": {"notes": ["The free electrons' plasma energy is 2.60 eV (2.9 at 25° from c, 2.9 along b and 1.9 at 36° from a). The plasmon is given for light polarised in the direction in which the crystal conducts best. That polarisation's ε₁ first rises through zero at 0.86 eV, but with an ε₂ of 9.6 that is too damped to count as a plasmon. The lowest zero that is sharp, or has little loss, is the plasmon at 11.42 eV.", "Up to 8 eV, the mean ε₂ of the transitions between bands has local peaks of 15 at 0.5 eV and 4.0 at 5.4 eV. For light polarised in the direction in which the crystal conducts best, the ε₂ of the transitions between bands is already over 1 at 0.3 eV, the lowest energy that is looked at, so no onset is given. A clear window, in which it stays under 1 just above the plasmon, is looked for only where the plasmon lies under 5 eV.", "At 633 nm, by axis, ε is −2.8 + 11i at 3° from a, 1.2 + 3.4i along b and 3.9 + 5.2i nearly perpendicular to the ab plane. Depending on the polarisation, the reflectance runs from 20 to 50%, a contrast of 30 points.", "Between 0.5 and 5 eV, a small sphere of it in water absorbs with its most prominent peak at 3.84 eV, where its cross-section for each volume is 51 μm² per μm³ and ε is −1.8 + 2.6i for the polarisation that absorbs most. The sphere's plasmon needs ε₁ near −3.5 and a small ε₂.", "From 2.39 eV to 4.11 eV, ε₁ is negative for one polarisation and positive for another, and that is the widest of several such stretches. But to count as hyperbolic it has to be larger in size than ε₂ in both, and no such range is 0.05 eV wide. Within that stretch it comes nearest at 3.84 eV, where ε is −1.8 + 2.6i at 21° from a and 3.8 + 3.2i at 32° from c."]}, "run_times": {"this_property": ["r²SCAN single point with independent-particle optics (8 atoms, 450 k-points, 225-point k-mesh for the optics, 96 bands, k·p interpolation between the k-points): 63 s on 4 vCPUs (AMD EPYC)."]}}